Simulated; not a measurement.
{"formula": "TiZn3", "space_group": "Pmmn", "property": "relaxed structure and formation energy", "method": {"name": "r²SCAN", "program": "dft", "known_error": "On alloys and other crystals with few anions or none in our tests, it missed measured formation enthalpies by 0.05 eV per atom and volumes by 1.5% on average. Its competing phases and elements may have used any of our builds. Put on one zero, their energies agreed within 0.13 meV per atom in nine of ten, but about one magnetic run in fifty ended in another state."}, "notes": ["A learned potential took the relaxation's first steps, and DFT finished it. No distortion of lower symmetry was looked for, except any that an order of spins or orbitals brings, so the crystal may be unstable against one.", "The hull is built from a list of measured and predicted phases of these elements, in the same method. Most of those were relaxed by a learned potential and then loosely by DFT, which in a few left the potential's cell as it was.", "In our tests the cohesive energies of 22 transition metals missed by 0.4 eV per atom on average, and a compound carries its elements' errors in proportion.", "The states at the Fermi level are averaged over about 0.1 eV.", "A label such as Zn1 counts that element's sites, in the structure's order.", "The formation energy is relative to ω-Ti (lower in r²SCAN than its usual form) and hcp Zn."], "caution": "Some of these results are doubtful; see the notes after them.", "structure": {"origin_choice": 2, "cell": {"a": 4.065, "b": 5.345, "c": 5.435}, "sites": [["Ti", "2a", 0.25, 0.25, 0.1019], ["Zn", "2b", 0.25, 0.75, 0.2249], ["Zn", "4e", 0.25, 0.5056, 0.6485]], "relaxed_in": "r²SCAN", "before_relaxation": {"source": "a calculated one from the Open Quantum Materials Database", "space_group": "Pmmn", "origin_choice": 2, "cell": {"a": 4.137, "b": 5.421, "c": 5.338}, "sites": [["Ti", "2a", 0.25, 0.25, 0.1097], ["Zn", "2b", 0.25, 0.75, 0.2148], ["Zn", "4e", 0.25, 0.5043, 0.652]]}}, "values": {"formation_energy_eV_per_atom": -0.164, "energy_above_hull_meV_per_atom": 62, "cohesive_energy_eV_per_atom": 2.44, "band_gap_eV": 0.0, "states_at_fermi_level_per_eV_per_atom": 0.56, "unenhanced_sommerfeld_coefficient_mJ_per_K2_per_mol_of_atoms": 1.33, "density_g_per_cm3": 6.86, "volume_Å3_per_atom": 14.76, "magnetic_order": "antiferromagnetic", "kind_of_order_is_decided_in_this_method": true, "net_moment_μB_per_formula_unit": 0.0, "dimensions_of_bonding": 3, "is_polar": false, "nearest_neighbours_Å": {"Zn–Zn": 2.54, "Ti–Zn": 2.7}, "neighbours": {"Ti": "12 Zn (10 at 2.70 to 2.82 and 2 at 3.27 Å)", "Zn1": "6 Zn (4 at 2.54 and 2 at 2.65 Å) and 4 Ti (2 at 2.70 and 2 at 2.75 Å)", "Zn2": "7 Zn at 2.54 to 2.73 Å and 4 Ti (2 at 2.77, 1 at 2.82 and 1 at 3.27 Å)"}, "shortest_distances_of_other_pairs_Å": {"Ti–Ti": 3.54}, "lowest_mixture_of_other_formulas": [{"formula": "TiZn2", "space_group": "P6_3/mmc", "share_of_atoms": 0.621, "formation_energy_eV_per_atom": -0.29, "structure_is_from": "the Materials Project"}, {"formula": "Ti5Zn39", "space_group": "C2/m", "share_of_atoms": 0.379, "formation_energy_eV_per_atom": -0.119, "structure_is_by_analogy": true}], "energy_above_that_mixture_meV_per_atom": 62}, "measured": ["Measured on TiZn3 (Pm-3m): volume 15.20 Å³/atom (diffraction)."], "notes_on_the_results": {"notes": ["Another structure of this formula, a measured one (COD 1527931) in space group Pm-3m, lies 61 meV per atom below the crystal. That structure has a formation energy of −0.225 eV per atom and 14.6 Å³ per atom, and is listed with 4 atoms in its primitive cell. On its own mesh of k-points, that structure's gap is zero in r²SCAN.", "DFT often gives a metal weak moments that the real one lacks, so this one's may not be real."]}, "run_times": {"relaxation_and_ground_state": ["The learned potential PET-MAD, first guess at the structure, which DFT may not use (8 atoms): 6 s on 4 vCPUs (AMD EPYC).", "r²SCAN single point, 17 runs (8 atoms): from 10 s (280 k-points, light settings) to 40 s (280 k-points, spin-polarised, light settings) on 4 vCPUs (Intel Xeon), summing to 7.1 min.", "r²SCAN single point, 13 runs (spin-polarised): from 11 s (16 atoms, 150 k-points, light settings) to 33 s (16 atoms, 392 k-points) on 16 vCPUs (Intel Xeon), summing to 4.3 min.", "r²SCAN relaxation, 3 runs (8 atoms, 300 k-points, spin-polarised): from 9 s (2 steps) to 21 s (4 steps) on 16 vCPUs (Intel Xeon), summing to 48 s.", "r²SCAN single point with band energies (16 atoms, 392 k-points, bands at 274 k-points, spin-polarised): 58 s on 16 vCPUs (Intel Xeon).", "Together these used 2.1 vCPU-hours."]}}